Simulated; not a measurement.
{"formula": "Ba3SrTa2O9", "space_group": "P-3m1", "property": "Seebeck coefficient against doping and temperature", "of": {"carriers": "holes"}, "method": {"name": "Boltzmann equation at a constant relaxation time, on r²SCAN's bands with spin–orbit coupling", "program": "The DFT code and BoltzTraP2 26.3.1"}, "notes": ["BoltzTraP2 interpolated the bands from 158 k-points that symmetry leaves distinct, and misses further points near the edges by about 1 meV.", "Each mass is that of one parabolic band with as many holes and the same conductivity or Seebeck coefficient.", "The values without an axis are for grains of all orientations side by side.", "While one sign of carrier conducts, the coefficient depends on how the relaxation time changes with energy, and not on its length. The second set of values has scattering in proportion to the density of states, which in doped crystals missed measurements by more, nearly always falling short, and sometimes had the wrong sign.", "Doping only moves the Fermi level in the static crystal's bands, which is crude at 10²¹ per cm³. Phonon drag and polarons are left out, and whether the crystal can be so doped or so heated isn't calculated.", "The remaining notes are on the crystal's structure and ground state.", "In a wide-gap oxide of Ti, V, Nb, Ta, Mo or W, the gap in r²SCAN is typically 0 to 15% below the measured edge of absorption, by our tests.", "With spin–orbit coupling a gap in r²SCAN is usually too narrow, so it needn't be nearer the real one than the gap without."], "caution": "Some of these results are doubtful; see the notes after them.", "values": {"net_doping_per_cm3": [1e+18, 1e+19, 1e+20, 1e+21], "seebeck_coefficient_microvolt_per_K": {"300 K": [767, 569, 372, 179], "600 K": [828, 629, 431, 233], "900 K": [858, 660, 462, 263]}, "seebeck_coefficient_with_scattering_by_density_of_states_microvolt_per_K": {"300 K": [706, 508, 315, 147], "600 K": [806, 607, 410, 218], "900 K": [845, 647, 449, 252]}, "seebeck_coefficient_by_axis_microvolt_per_K": {"a": {"300 K": [772, 574, 377, 185], "600 K": [834, 636, 437, 239], "900 K": [863, 665, 466, 267]}, "c": {"300 K": [752, 554, 356, 161], "600 K": [804, 606, 407, 208], "900 K": [840, 641, 443, 245]}}, "conductivity_over_relaxation_time_1e18_per_ohm_m_s": {"300 K": [0.0096, 0.096, 0.96, 9.2], "600 K": [0.008, 0.08, 0.79, 7.7], "900 K": [0.0068, 0.068, 0.68, 6.6]}, "conductivity_over_relaxation_time_by_axis_1e18_per_ohm_m_s": {"a": {"300 K": [0.011, 0.11, 1.1, 11], "600 K": [0.0094, 0.094, 0.94, 9.2], "900 K": [0.0083, 0.083, 0.83, 8.1]}, "c": {"300 K": [0.0072, 0.072, 0.71, 6.6], "600 K": [0.0051, 0.051, 0.5, 4.7], "900 K": [0.0039, 0.039, 0.39, 3.7]}}, "fermi_level_below_the_valence_band_top_eV": {"300 K": [-0.16, -0.1, -0.04, 0.03], "600 K": [-0.38, -0.26, -0.14, -0.02], "900 K": [-0.62, -0.44, -0.26, -0.08]}, "conductivity_mass_in_electron_masses": {"300 K": [2.9, 2.9, 2.9, 3.1], "600 K": [3.5, 3.5, 3.5, 3.7], "900 K": [4.1, 4.1, 4.1, 4.3]}, "seebeck_mass_in_electron_masses": {"300 K": [8.3, 8.3, 8.3, 8.0], "600 K": [6.7, 6.7, 6.6, 6.4], "900 K": [5.6, 5.6, 5.6, 5.4]}, "highest_power_factor_over_relaxation_time_1e10_W_per_m_K2_s": {"300 K": 30, "600 K": 42, "900 K": 46}, "doping_at_that_power_factor_per_cm3": {"300 K": 1e+21, "600 K": 1e+21, "900 K": 1e+21}, "seebeck_coefficient_at_that_power_factor_microvolt_per_K": {"300 K": 179, "600 K": 233, "900 K": 263}, "gap_of_these_bands_eV": 3.88}, "structure": {"cell": {"a": 5.962, "c": 7.571}, "sites": [["Ba", "1a", 0, 0, 0], ["Ba", "2d", "1/3", "2/3", 0.3108], ["Sr", "1b", 0, 0, 0.5], ["Ta", "2d", "1/3", "2/3", 0.8354], ["O", "3e", 0.5, 0, 0], ["O", "6i", 0.1781, 0.8219, 0.7001]], "relaxed_in": "r²SCAN", "starting_structure": "a calculated one from the Materials Project"}, "ground_state": {"method": "r²SCAN", "program": "dft", "energy_above_hull_meV_per_atom": 0, "magnetic_order": "none"}, "notes_on_the_results": {"notes": ["The bands have a gap of 3.88 eV, against a gap of 3.99 eV without spin–orbit coupling.", "Within 0.3 eV of their top, the valence bands have maxima at A (one valley, shared by 2 bands), at A (one valley, 0.02 eV lower) and at Γ (one valley, shared by 2 bands, 0.22 eV lower). Valleys with a barrier of under 15 meV between them count as one.", "The highest power factor is sought among the dopings of 10¹⁷ to 10²¹ per cm³ that give the coefficient the carriers' own sign, and leave the Fermi level within 0.5 eV of the gap. At 300, 600 and 900 K it is still rising at one of those limits."], "on_the_method": {"known_error": "In our only tests with gaps over 1 eV in r²SCAN, on three oxides and TiCoSb, whose gaps reach 2.2 eV, it fell short of all 14 measured coefficients, typically by a third."}}, "run_times": {"this_property": ["r²SCAN+SOC single point with band energies, 2 runs (15 atoms, 48 k-points): 13 s (bands at 31 k-points) and 46 s (bands at 167 k-points) on 16 vCPUs (AMD EPYC).", "BoltzTraP2, band interpolation and Boltzmann transport (15 atoms, 17 bands, 158 irreducible k-points): 6 s on 4 vCPUs (Intel Xeon).", "BoltzTraP2, band interpolation and search for valleys (15 atoms, 17 bands, 158 irreducible k-points): 2 s on 4 vCPUs (Intel Xeon).", "Together these used 16 vCPU-minutes."]}}